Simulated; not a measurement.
{"formula": "InO(OH)", "space_group": "Pmn2_1", "property": "lattice thermal conductivity", "of": {"temperature_K": 600}, "method": {"name": "the phonons' Boltzmann equation with three-phonon, four-phonon and isotope scattering, and wave-like tunnelling between branches, on forces from r²SCAN", "program": "The DFT code, phono3py 4.13 and FourPhonon 1.3, with our own scripts for the force constants", "known_error": "In our test of r²SCAN near 300 K on 44 crystals that are bonded in three dimensions, it lay typically 13% above single crystals' measured values and 50% above polycrystals', and one in ten was off by a factor of 2. None of those was a metal or a magnet, or held hydrogen."}, "notes": ["The conductivity is a mean over directions, for the perfect lattice as it is at 0 K, whether or not that survives to this temperature.", "The force constants were fitted to the forces in 178 randomly displaced supercells, with Born charges found by perturbation theory with r²SCAN.", "The strongest bonds set the cubic forces' share, which says little of a loosely held atom.", "The carriers' medians are weighted by the heat that each mode carries, and that of the free path needn't be the product of the other two. These medians follow whichever modes still carry the heat, so more scattering can raise them.", "Branches are counted from the lowest at each wavevector.", "The phonons' mesh has 1,485 wavevectors, and a listed mode's share of the heat is that of all its equivalent wavevectors together. The modes nearest Γ also stand for the longer waves that the mesh misses, so their shares, and those of the lowest frequencies, depend on the mesh.", "Tunnelling between branches is in the conductivity, and is left out of the shares of the heat and of the medians.", "Hydrogen's zero-point motion is large, and its effect on the force constants is left out. In our test, r²SCAN gave LiH 1.5 times its measured conductivity, and NaH 3 times a pressed pellet's.", "Wavevectors q are in the reciprocal axes of the conventional cell.", "The remaining notes are on the crystal's structure and ground state.", "The gap in r²SCAN is typically 20 to 30% too narrow, by our tests."], "values": {"conductivity_W_per_m_K": 7.5, "conductivity_by_axis_W_per_m_K": {"a": 9.6, "b": 5.8, "c": 7.2}, "isotopically_pure_conductivity_W_per_m_K": 7.5, "conductivity_in_100_nm_grains_W_per_m_K": 5.3, "conductivity_by_axis_within_one_100_nm_grain_W_per_m_K": {"a": 7.0, "b": 4.0, "c": 5.0}, "frequency_below_which_heat_is_carried_in_100_nm_grains_cm-1": {"50%": 95, "90%": 194}, "percent_of_heat_by_the_lowest_three_branches_in_100_nm_grains": 71, "lattice_thermal_diffusivity_mm2_per_s": 2.3, "isochoric_heat_capacity_MJ_per_m3_K": 3.3, "heat_carriers": {"median_free_path_nm": 23, "median_speed_km_per_s": 3.0, "median_lifetime_ps": 6.9, "percent_of_heat_capacity_that_carries_half_the_heat": 1.2}, "frequency_below_which_heat_is_carried_cm-1": {"50%": 75, "90%": 173}, "percent_of_heat_by_frequency_cm-1": {"0 to 25": 6, "25 to 50": 26, "50 to 75": 18, "75 to 100": 17, "100 to 125": 13, "125 to 150": 7, "150 to 175": 4, "175 to 200": 3, "200 to 225": 1, "225 to 250": 0, "over 250": 5}, "percent_of_heat_by_branch": {"1": 29, "2": 26, "3": 24, "4": 9, "5": 6, "6": 2, "7 to 24": 5}, "modes_that_carry_the_most_heat": [{"branch": 3, "at": "q = (1/15, 0, 0)", "equivalent_wavevectors": 2, "frequency_cm-1": 43, "speed_km_per_s": 6.3, "lifetime_ps": 46, "percent_of_heat": 3.2}, {"branch": 1, "at": "q = (1/15, 0, 0)", "equivalent_wavevectors": 2, "frequency_cm-1": 20, "speed_km_per_s": 3.0, "lifetime_ps": 140, "percent_of_heat": 2.2}, {"branch": 2, "at": "q = (0, 1/11, 1/9)", "equivalent_wavevectors": 4, "frequency_cm-1": 29, "speed_km_per_s": 3.0, "lifetime_ps": 71, "percent_of_heat": 1.9}, {"branch": 3, "at": "q = (0, 0, 1/9)", "equivalent_wavevectors": 2, "frequency_cm-1": 44, "speed_km_per_s": 6.1, "lifetime_ps": 27, "percent_of_heat": 1.9}, {"branch": 1, "at": "q = (1/15, 1/11, 1/9)", "equivalent_wavevectors": 8, "frequency_cm-1": 35, "speed_km_per_s": 2.9, "lifetime_ps": 42, "percent_of_heat": 1.9}, {"branch": 2, "at": "q = (1/15, 1/11, 1/9)", "equivalent_wavevectors": 8, "frequency_cm-1": 43, "speed_km_per_s": 3.7, "lifetime_ps": 23, "percent_of_heat": 1.7}, {"branch": 1, "at": "q = (0, 0, 1/9)", "equivalent_wavevectors": 2, "frequency_cm-1": 21, "speed_km_per_s": 2.9, "lifetime_ps": 100, "percent_of_heat": 1.7}, {"branch": 1, "at": "q = (1/15, 1/11, 0)", "equivalent_wavevectors": 4, "frequency_cm-1": 30, "speed_km_per_s": 3.4, "lifetime_ps": 49, "percent_of_heat": 1.7}], "heat_capacity_weighted_anharmonic_linewidth_percent_of_frequency": 3.6, "cubic_forces_at_classical_thermal_displacements_percent_of_harmonic": 27, "four_phonon_percent_of_heat_carrying_phonons_scattering": 9, "tunnelling_percent_of_conductivity": 4}, "structure": {"cell": {"a": 3.294, "b": 4.604, "c": 5.294}, "sites": [["In", "2a", 0, 0.2261, 0], ["O", "2a", 0, 0.0217, 0.3614], ["O", "2a", 0, 0.4842, 0.6377], ["H", "2a", 0, 0.3065, 0.5227]], "relaxed_in": "r²SCAN", "starting_structure": "a measured one from the Crystallography Open Database"}, "ground_state": {"method": "r²SCAN", "program": "dft", "energy_above_hull_meV_per_atom": 0, "magnetic_order": "none"}, "notes_on_the_results": {"notes": ["The conductivity would be 10% higher without four-phonon scattering, and 1% lower in the relaxation-time approximation.", "Our own correction for the longest sound waves, which phono3py's mesh samples poorly, gives 11% of the conductivity.", "The grains' walls are taken to scatter every phonon. The conductivity in grains includes 0.31 W/(m K) of tunnelling, which was calculated again with the walls' scattering added to the modes' widths. The values by axis within one grain include tunnelling.", "Tunnelling isn't calculated again for the mean values without four-phonon scattering and with one isotope of each element, but is held at 0.31 W/(m K).", "By the fitted force constants, the lowest optical mode at Γ is 106 cm⁻¹, moving the atoms mostly along a, with 90% of its kinetic energy on In and 10% on O; and the lowest mode of the waves that double the cell, at q = (0, 0, 1/2), is 80 cm⁻¹, moving the atoms mostly along a, with 84% of its kinetic energy on In and 15% on O. A mode can be low because its atoms are heavy, so these shares needn't show which atom is held most loosely.", "A separate calculation of its harmonic spectrum, by frozen waves, found no imaginary mode at its own wavevectors."]}, "run_times": {"this_property": ["Drawing of randomly displaced supercells: 2 s on 4 vCPUs (AMD EPYC).", "r²SCAN single point, 180 runs: from 5 s (24 atoms, 12 k-points) to 16 s (40 atoms, 12 k-points) on 4 vCPUs (AMD EPYC), summing to 30 min.", "r²SCAN single point, 2 runs (40 atoms, 3×3×3 k-mesh): 8 to 12 s each on 16 vCPUs (AMD EPYC).", "r²SCAN DFPT permittivity and Born charges with their ground state (8 atoms, 200 k-points, further k-points of its own for the field's response): 16 s on 16 vCPUs (AMD EPYC).", "phono3py and FourPhonon, phonon Boltzmann transport with three-phonon scattering and randomly sampled four-phonon processes, after a fit of force constants to given forces (8 atoms, 1,485 three-phonon q-points): 5.2 min on 16 vCPUs (AMD EPYC).", "Together these used 3.5 vCPU-hours."]}}